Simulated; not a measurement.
{"formula": "Zr3Sn2", "space_group": "P4/mbm", "property": "relaxed structure and formation energy", "method": {"name": "r²SCAN", "program": "dft", "known_error": "On alloys and other crystals with few anions or none in our tests, it missed measured formation enthalpies by 0.05 eV per atom and volumes by 1.5% on average. Its competing phases and elements may have used any of our builds. Put on one zero, their energies agreed within 0.13 meV per atom in nine of ten, but about one magnetic run in fifty ended in another state."}, "notes": ["A learned potential took the relaxation's first steps, and DFT finished it. No distortion of lower symmetry was looked for, except any that an order of spins or orbitals brings, so the crystal may be unstable against one.", "The values with spin–orbit coupling rest on a further run, with no atom moved. All the others leave it out.", "The hull is built from a list of measured and predicted phases of these elements, in the same method. Most of those were relaxed by a learned potential and then loosely by DFT, which in a few left the potential's cell as it was.", "In our tests the cohesive energies of 22 transition metals missed by 0.4 eV per atom on average, and a compound carries its elements' errors in proportion.", "The states at the Fermi level are averaged over about 0.1 eV.", "A label such as Zr1 counts that element's sites, in the structure's order.", "The formation energy is relative to ω-Zr (lower in r²SCAN than its usual form) and grey Sn.", "Our list of phases has no other structure of this formula, so none was compared.", "r²SCAN puts grey tin, the reference for Sn, about 0.1 eV per atom too far below white tin, the metal (against the real difference in Mehl et al., arXiv:2010.07168). So a metal's formation energy can be about 0.1 eV too high for each Sn atom, as our fit to measured intermetallics also finds, with a wide scatter. That changes its energy above the hull only where elemental Sn is a competing phase."], "values": {"formation_energy_eV_per_atom": -0.575, "energy_above_hull_meV_per_atom": 65, "cohesive_energy_eV_per_atom": 5.29, "band_gap_eV": 0.0, "states_at_fermi_level_per_eV_per_atom": 0.79, "unenhanced_sommerfeld_coefficient_mJ_per_K2_per_mol_of_atoms": 1.87, "density_g_per_cm3": 7.43, "volume_Å3_per_atom": 22.84, "magnetic_order": "none", "formation_energy_with_spin_orbit_eV_per_atom": -0.577, "band_gap_with_spin_orbit_eV": 0.0, "states_at_fermi_level_with_spin_orbit_per_eV_per_atom": 0.79, "dimensions_of_bonding": 3, "is_polar": false, "nearest_neighbours_Å": {"Zr–Sn": 2.9}, "neighbours": {"Zr1": "4 Sn at 2.98 Å and 8 Zr at 3.45 Å", "Zr2": "6 Sn (2 at 2.90 and 4 at 3.03 Å) and 5 Zr (4 at 3.45 and 1 at 3.63 Å)", "Sn": "8 Zr (2 at 2.90, 2 at 2.98 and 4 at 3.03 Å) and 1 Sn at 2.92 Å"}, "lowest_mixture_of_other_formulas": [{"formula": "Zr5Sn3", "space_group": "P6_3/mcm", "share_of_atoms": 0.64, "formation_energy_eV_per_atom": -0.633, "structure_is_from": "the Materials Project"}, {"formula": "Zr5Sn4", "space_group": "P6_3/mcm", "share_of_atoms": 0.36, "formation_energy_eV_per_atom": -0.65, "structure_is_from": "the Materials Project"}], "energy_above_that_mixture_meV_per_atom": 65}, "structure": {"cell": {"a": 7.665, "c": 3.887}, "sites": [["Zr", "2a", 0, 0, 0], ["Zr", "4h", 0.1673, 0.6673, 0.5], ["Sn", "4g", 0.3653, 0.8653, 0]], "relaxed_in": "r²SCAN", "before_relaxation": {"source": "a calculated one from the Alexandria database", "space_group": "P4/mbm", "cell": {"a": 7.687, "c": 3.889}, "sites": [["Zr", "2a", 0, 0, 0], ["Zr", "4h", 0.1676, 0.6676, 0.5], ["Sn", "4g", 0.3653, 0.8653, 0]]}}, "notes_on_the_results": {"notes": ["The relaxed crystal is itself among the listed phases, one built by analogy with a form of Zr₃Si₂.", "No lower state came from starting with parallel or opposed spins."]}, "run_times": {"relaxation_and_ground_state": ["The learned potential PET-MAD, first guess at the structure, which DFT may not use (10 atoms): 10 s on 4 vCPUs (AMD EPYC).", "r²SCAN single point, 8 runs (10 atoms): from 6 s (192 k-points, light settings) to 54 s (54 k-points, spin-polarised) on 4 vCPUs, summing to 2.4 min.", "r²SCAN single point, 4 runs (spin-polarised, light settings): from 9 s (10 atoms, 160 k-points) to 17 s (20 atoms, 96 k-points) on 16 vCPUs, summing to 57 s.", "r²SCAN relaxation (10 atoms, 160 k-points, 5 steps): 22 s on 4 vCPUs (Intel Xeon).", "r²SCAN relaxation (10 atoms, 400 k-points, 5 steps): 15 s on 16 vCPUs (AMD EPYC).", "r²SCAN single point with band energies (10 atoms, 192 k-points, bands at 118 k-points): 9 s on 16 vCPUs (AMD EPYC).", "r²SCAN single point with density of states (10 atoms, 108 k-points, 864-point k-mesh for the density of states): 12 s on 4 vCPUs (AMD EPYC).", "r²SCAN+SOC single point with density of states (10 atoms, 108 k-points, 864-point k-mesh for the density of states): 21 s on 16 vCPUs (AMD EPYC).", "Together these used 40 vCPU-minutes."]}}